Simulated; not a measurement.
{"formula": "K4MnO4", "space_group": "P-1", "property": "electric field gradients and quadrupole couplings", "method": {"name": "r²SCAN+U (U = 1.7 eV on Mn)", "program": "dft", "known_error": "In our tests on 74 crystals, none a known magnet or with a U, 83 quadrupole couplings lay typically 10% from the measured ones, but small ones can be far off, and in four salts with nearly degenerate d orbitals Fe's Mössbauer splittings were mostly 1.6 to 3 times too large."}, "notes": ["The gradients are for atoms at rest. Vzz is the tensor's principal value of largest size. A coupling is the size of eQVzz/h, for the isotope's tabulated quadrupole moment Q (Stone, IAEA, INDC(NDS)-0833, 2021). A site's number counts its element's sites in the structure's order.", "The gradients are those of the magnetic state, whose order, uneven filling of the orbitals or slight distortion can give a site a gradient or an asymmetry that the structure's symmetry forbids. Where it makes a site's atoms differ, the largest is given. An NQR line leaves out the hyperfine field of that order, which would split it.", "The remaining notes are on the crystal's structure and ground state.", "In our tests on oxides, the gap in r²SCAN with a U missed measured ones by 0.5 eV on average, and was about as often too wide as too narrow.", "r²SCAN+U can choose the wrong magnetic order, or give one to a crystal that really has none."], "caution": "The crystal's structure or ground state is in some doubt; see the notes after the results.", "structure": {"cell": {"a": 6.235, "b": 6.423, "c": 9.388, "alpha": 78.28, "beta": 71.43, "gamma": 67.14}, "sites": [["K", "2i", 0.0091, 0.2797, 0.4386], ["K", "2i", 0.0839, 0.7552, 0.156], ["K", "2i", 0.2675, 0.2466, 0.0353], ["K", "2i", 0.4666, 0.2204, 0.6241], ["Mn", "2i", 0.3435, 0.7326, 0.7515], ["O", "2i", 0.1755, 0.5432, 0.8069], ["O", "2i", 0.1999, 0.96, 0.6304], ["O", "2i", 0.3282, 0.9029, 0.8883], ["O", "2i", 0.3673, 0.4561, 0.3434]], "relaxed_in": "r²SCAN+U (U = 1.7 eV on Mn)", "starting_structure": "a calculated one from the Materials Project"}, "values": {"sites": {"K1": {"Vzz_1e21_V_per_m2": 3.41, "asymmetry": 0.53, "isotope": "39K", "quadrupole_coupling_size_MHz": 4.97, "highest_NQR_line_MHz": 2.6}, "K2": {"Vzz_1e21_V_per_m2": 2.87, "asymmetry": 0.22, "isotope": "39K", "quadrupole_coupling_size_MHz": 4.19, "highest_NQR_line_MHz": 2.11}, "K3": {"Vzz_1e21_V_per_m2": -3.08, "asymmetry": 0.74, "isotope": "39K", "quadrupole_coupling_size_MHz": 4.49, "highest_NQR_line_MHz": 2.44}, "K4": {"Vzz_1e21_V_per_m2": 4.57, "asymmetry": 0.58, "isotope": "39K", "quadrupole_coupling_size_MHz": 6.66, "highest_NQR_line_MHz": 3.51}, "Mn": {"Vzz_1e21_V_per_m2": 4.07, "asymmetry": 0.64, "Vzz_axis": "at 16° to its shortest bond (to O)", "isotope": "55Mn", "quadrupole_coupling_size_MHz": 32.5, "highest_NQR_line_MHz": 9.12}, "O1": {"Vzz_1e21_V_per_m2": 6.78, "asymmetry": 0.58, "isotope": "17O", "quadrupole_coupling_size_MHz": 4.2, "highest_NQR_line_MHz": 1.19}, "O2": {"Vzz_1e21_V_per_m2": 7.97, "asymmetry": 0.53, "isotope": "17O", "quadrupole_coupling_size_MHz": 4.93, "highest_NQR_line_MHz": 1.41}, "O3": {"Vzz_1e21_V_per_m2": -4.09, "asymmetry": 0.69, "isotope": "17O", "quadrupole_coupling_size_MHz": 2.53, "highest_NQR_line_MHz": 0.704}, "O4": {"Vzz_1e21_V_per_m2": 5.64, "asymmetry": 0.78, "isotope": "17O", "quadrupole_coupling_size_MHz": 3.49, "highest_NQR_line_MHz": 0.957}}}, "ground_state": {"method": "r²SCAN+U", "program": "dft", "energy_above_hull_meV_per_atom": 0, "magnetic_order": "ferromagnetic", "kind_of_order_is_decided_in_this_method": false}, "notes_on_the_results": {"notes": ["By Löwdin's projections, Mn's d orbitals hold 5.11 electrons, and dxy + dx²−y² − (dxz + dyz)/2 − dz² is +0.15, with z along the axis of Vzz. These counts move charge from anions to cations, so they compare only between sites with like neighbours, and to about 0.03 electron. A positive imbalance makes Vzz more positive, but uneven p orbitals, which aren't counted, often outweigh it.", "The remaining notes are on the crystal's structure and ground state.", "The magnetic order is undecided, since the lowest states are too close to rank with confidence.", "The gap depends on the order: in r²SCAN+U and on the same k-points, another state, with opposed spins and no net moment, has a gap that is 0.14 eV wider.", "The electrons with a U may settle in several states, and this is the lowest that a search found in this cell."]}, "run_times": {"this_property": ["r²SCAN+U single point with electric field gradients (18 atoms, 144 k-points, spin-polarised): 59 s on 16 vCPUs (Intel Xeon).", "r²SCAN+U single point (18 atoms, 144 k-points, spin-polarised): 70 s on 16 vCPUs (Intel Xeon).", "Together these used 34 vCPU-minutes."]}}